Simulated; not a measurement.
{"formula": "ZnBeSi2O6", "space_group": "Ibam", "property": "refractive index and optical absorption", "method": {"name": "r²SCAN by independent particles, moved to HSE06's gap, without excitons, local fields, phonons or spin–orbit coupling", "program": "dft", "known_error": "In our tests on 54 crystals with direct gaps over 1.2 eV, it missed the refractive index measured below the gap by 3% on average, while Abbe numbers were about a quarter too high, and absorption near the edge was often only half the measured."}, "notes": ["The remaining notes are on the crystal's structure and ground state.", "The gap in r²SCAN is typically 20 to 30% too narrow, by our tests."], "structure": {"cell": {"a": 5.156, "b": 10.642, "c": 8.902}, "sites": [["Zn", "4a", 0, 0, 0.25], ["Be", "4b", 0.5, 0, 0.25], ["Si", "8j", 0.2329, 0.3349, 0], ["O", "8j", 0.0262, 0.2209, 0], ["O", "16k", 0.2058, 0.4189, 0.1504]], "relaxed_in": "r²SCAN", "starting_structure": "a calculated one from the Alexandria database"}, "values": {"refractive_index_at_long_wavelengths": 1.56, "electronic_permittivity": 2.45, "refractive_index_at_589_nm": 1.58, "refractive_index_at_589_nm_by_polarisation": {"along a": 1.6, "along b": 1.56, "along c": 1.56}, "birefringence_at_long_wavelengths": 0.042, "birefringence_at_589_nm": 0.044, "abbe_number": 76, "onset_of_direct_absorption_at_1_per_μm_eV": 6.85, "onset_above_band_gap_eV": 0.84, "onset_of_direct_absorption_at_10_per_μm_eV": 7.92, "direct_absorption_at_589_nm_per_μm": 0, "efficiency_of_an_ideal_solar_cell_0.5_μm_thick_by_direct_absorption_percent": 0.0}, "ground_state": {"method": "r²SCAN", "program": "dft", "energy_above_hull_meV_per_atom": 22, "magnetic_order": "none"}, "notes_on_the_results": {"notes": ["Every transition is moved up by 1.32 eV, which makes the least direct gap 6.44 eV, as in HSE06. The band gap in HSE06 is 6.00 eV, and without phonons nothing is absorbed between the two.", "The transition across r²SCAN's least direct gap, at Γ, is forbidden or nearly so: its Kane energy 2|p|²/m is under 0.01 eV. The first transition at that point whose mean Kane energy is 1 eV or more lies 0.41 eV higher.", "Direct absorption that is under 1 per μm, but can still matter in a thick piece, begins at the least direct gap of 6.44 eV.", "Some polarisation reaches 1 per μm at 6.82 eV, and at 7.11 eV all of them do, a spread of 0.29 eV. By axis, it is first reached at 7.11 eV along a, 7.08 eV along b and 6.82 eV along c.", "The onsets share the error of HSE06's gap. In our tests on crystals other than halides to which it gave 4 to 6 eV, HSE06 missed 14 measured band gaps by 0.4 eV on average, nearly always too narrow, and 28 edges of absorption by as much, either way."]}, "run_times": {"this_property": ["HSE06 single point with band energies (20 atoms, 32 k-points, bands at 1 k-point): 17 s on 16 vCPUs (Intel Xeon).", "r²SCAN single point with independent-particle optics (20 atoms, 80 k-points, 20-point k-mesh for the optics, 114 bands, k·p interpolation between the k-points): 2.4 min on 4 vCPUs (Intel Xeon).", "r²SCAN single point with independent-particle optics (20 atoms, 80 k-points, 1 k-point for the optics, 36 empty bands): 48 s on 4 vCPUs (Intel Xeon).", "Together these used 17 vCPU-minutes."]}}